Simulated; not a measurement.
{"formula": "Pd13Pt2", "space_group": "P-1", "property": "relaxed structure and formation energy", "method": {"name": "r²SCAN", "program": "dft", "known_error": "On alloys and other crystals with few anions or none in our tests, it missed measured formation enthalpies by 0.05 eV per atom and volumes by 1.5% on average. Its competing phases and elements may have used any of our builds. Put on one zero, their energies agreed within 0.13 meV per atom in nine of ten, but about one magnetic run in fifty ended in another state."}, "notes": ["A learned potential took the relaxation's first steps, and DFT finished it. No distortion of lower symmetry was looked for, except any that an order of spins or orbitals brings, so the crystal may be unstable against one.", "The values with spin–orbit coupling rest on a further run, with no atom moved and the spins started along c. All the others leave it out.", "The hull is built from a list of measured and predicted phases of these elements, in the same method. Most of those were relaxed by a learned potential and then loosely by DFT, which in a few left the potential's cell as it was.", "In our tests the cohesive energies of 22 transition metals missed by 0.4 eV per atom on average, and a compound carries its elements' errors in proportion.", "The states at the Fermi level are averaged over about 0.1 eV.", "A label such as Pd1 counts that element's sites, in the structure's order.", "The formation energy is relative to fcc Pd (ferromagnetic in r²SCAN, unlike the real metal; the moments lower that metal by about 10 meV per Pd atom) and fcc Pt.", "Our list of phases has no other structure of this formula, so none was compared.", "The magnetic orders were compared without spin–orbit coupling, which is strong on Pt, and can change which is lowest.", "r²SCAN can give a metal moments that are too large, or that the real one lacks, and can choose the wrong order."], "caution": "Some of these results are doubtful; see the notes after them.", "values": {"formation_energy_eV_per_atom": -0.013, "energy_above_hull_meV_per_atom": 3, "cohesive_energy_eV_per_atom": 4.32, "band_gap_eV": 0.0, "states_at_fermi_level_per_eV_per_atom": 1.33, "unenhanced_sommerfeld_coefficient_mJ_per_K2_per_mol_of_atoms": 3.12, "density_g_per_cm3": 13.08, "volume_Å3_per_atom": 15.01, "magnetic_order": "ferromagnetic", "kind_of_order_is_decided_in_this_method": true, "net_moment_μB_per_formula_unit": 6.51, "formation_energy_with_spin_orbit_eV_per_atom": -0.015, "band_gap_with_spin_orbit_eV": 0.0, "states_at_fermi_level_with_spin_orbit_per_eV_per_atom": 1.51, "dimensions_of_bonding": 3, "is_polar": false, "nearest_neighbours_Å": {"Pd–Pd": 2.75, "Pd–Pt": 2.76}, "neighbours": {"Pd1": "2 Pt at 2.76 Å and 10 Pd (2 at 2.76, 6 at 2.77 and 2 at 2.78 Å) [cuboctahedron]", "Pd2 and Pd3": "11 Pd at 2.75 to 2.79 Å and 1 Pt at 2.77 Å [cuboctahedron]", "Pd4, Pd5 and Pd7": "10 Pd at 2.75 to 2.79 Å and 2 Pt at 2.76 to 2.77 Å [cuboctahedron]", "Pd6": "2 Pt at 2.76 Å and 10 Pd at 2.76 to 2.79 Å [cuboctahedron]", "Pt": "11 Pd (5 at 2.76 and 6 at 2.77 Å) and 1 Pt at 2.76 Å [cuboctahedron]"}, "lowest_mixture_of_other_formulas": [{"formula": "Pd7Pt", "space_group": "Fm-3m", "share_of_atoms": 0.933, "formation_energy_eV_per_atom": -0.015, "structure_is_from": "Alexandria"}, {"formula": "Pd3Pt", "space_group": "Cmmm", "share_of_atoms": 0.067, "formation_energy_eV_per_atom": -0.026, "structure_is_by_analogy": true}], "energy_above_that_mixture_meV_per_atom": 3}, "structure": {"cell": {"a": 6.192, "b": 6.193, "c": 6.781, "alpha": 68.56, "beta": 68.59, "gamma": 84.3}, "sites": [["Pd", "1a", 0, 0, 0], ["Pd", "2i", 0.0672, 0.7331, 0.4026], ["Pd", "2i", 0.1328, 0.466, 0.8017], ["Pd", "2i", 0.2003, 0.201, 0.1993], ["Pd", "2i", 0.2677, 0.9344, 0.5993], ["Pd", "2i", 0.3338, 0.6678, 0.001], ["Pd", "2i", 0.3998, 0.4006, 0.4017], ["Pt", "2i", 0.4659, 0.1325, 0.8012]], "relaxed_in": "r²SCAN", "before_relaxation": {"source": "a calculated one from the Alexandria database", "space_group": "P-1", "cell": {"a": 6.237, "b": 6.24, "c": 6.841, "alpha": 68.74, "beta": 68.82, "gamma": 84.28}, "sites": [["Pd", "1a", 0, 0, 0], ["Pd", "2i", 0.0677, 0.7336, 0.4019], ["Pd", "2i", 0.1332, 0.4667, 0.8012], ["Pd", "2i", 0.2003, 0.2012, 0.1993], ["Pd", "2i", 0.2679, 0.9345, 0.5994], ["Pd", "2i", 0.3338, 0.6676, 0.0012], ["Pd", "2i", 0.3996, 0.4001, 0.4023], ["Pt", "2i", 0.4659, 0.1324, 0.8016]]}}, "notes_on_the_results": {"notes": ["The relaxed crystal is itself among the listed phases, one from Alexandria.", "Spin–orbit coupling's change in the states at the Fermi level is so large that it may come from a sharp peak in the density of states, and is then unreliable."]}, "run_times": {"relaxation_and_ground_state": ["The learned potential PET-MAD, first guess at the structure, which DFT may not use (15 atoms): 11 s on 4 vCPUs (AMD EPYC).", "r²SCAN single point, 16 runs (15 atoms): from 10 s (150 k-points, light settings) to 95 s (384 k-points) on 16 vCPUs, summing to 7.3 min.", "r²SCAN relaxation, 4 runs (15 atoms): from 25 s (180 k-points, 5 steps) to 66 s (384 k-points, spin-polarised, 4 steps) on 16 vCPUs (AMD EPYC), summing to 2.7 min.", "r²SCAN single point with band energies, 2 runs (15 atoms, 384 k-points, spin-polarised): 63 s (bands at 266 k-points) and 1.8 min (bands at 267 k-points) on 16 vCPUs (AMD EPYC).", "r²SCAN single point with density of states (15 atoms, 100 k-points, 800-point k-mesh for the density of states, spin-polarised): 29 s on 16 vCPUs (AMD EPYC).", "r²SCAN+SOC single point with density of states (15 atoms, 100 k-points, 800-point k-mesh for the density of states): 3.6 min on 16 vCPUs (AMD EPYC).", "Together these used 4.5 vCPU-hours."]}}